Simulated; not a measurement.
{"formula": "CuNb2O6", "space_group": "P-1", "property": "lattice thermal conductivity", "of": {"temperature_K": 300}, "method": {"name": "the phonons' Boltzmann equation with three-phonon, four-phonon and isotope scattering but none by spins, and wave-like tunnelling between branches, on forces from r²SCAN", "program": "The DFT code, phono3py 4.13 and FourPhonon 1.3, with our own scripts for the force constants", "known_error": "In our test of r²SCAN near 300 K on 44 crystals that are bonded in three dimensions, it lay typically 13% above single crystals' measured values and 50% above polycrystals', and one in ten was off by a factor of 2. None of those was a metal or a magnet, or held hydrogen."}, "notes": ["The crystal is taken as perfectly ordered, and any mixing of its elements on one kind of site, as in a solid solution, would usually lower the conductivity, and greatly if their masses differ widely.", "The conductivity is a mean over directions, for the perfect lattice as it is at 0 K, whether or not that survives to this temperature.", "The force constants were fitted to the forces in 78 randomly displaced supercells, with Born charges found by perturbation theory with PBEsol+U, on the crystal as relaxed in that, with a U of 7 eV on Cu.", "The forces are those of the antiferromagnetic state that was calculated, at 0 K. Heat that the spins carry is left out, and so is their scattering of phonons. That scattering would lower the lattice's part, above all where the spins are disordered. In our test at 300 K, MnF₂, MnO and MnTe, and NiO and Fe₂O₃ with a U, came out at 0.7 to 1.4 times their measured conductivities, but Cr₂O₃ at 3.4 times.", "The strongest bonds set the cubic forces' share, which says little of a loosely held atom.", "The carriers' medians are weighted by the heat that each mode carries, and that of the free path needn't be the product of the other two. These medians follow whichever modes still carry the heat, so more scattering can raise them.", "Branches are counted from the lowest at each wavevector.", "The phonons' mesh has 1,287 wavevectors, and a listed mode's share of the heat is that of all its equivalent wavevectors together. The modes nearest Γ also stand for the longer waves that the mesh misses, so their shares, and those of the lowest frequencies, depend on the mesh.", "Tunnelling between branches is in the conductivity, and is left out of the shares of the heat and of the medians.", "An element's sites are numbered in the order in which the structure lists them.", "The heat capacity and the diffusivity too are the vibrations' alone.", "Wavevectors q are in the reciprocal axes of the conventional cell.", "The remaining notes are on the crystal's structure and ground state.", "r²SCAN can choose the wrong magnetic order, or give one to a crystal that really has none."], "caution": "The crystal's structure or ground state is in some doubt; see the notes after the results.", "values": {"conductivity_W_per_m_K": 8.2, "conductivity_by_axis_W_per_m_K": {"a": 9.5, "b": 9.2, "c": 6.5}, "principal_conductivities_W_per_m_K": [5.9, 7.5, 11], "isotopically_pure_conductivity_W_per_m_K": 8.2, "conductivity_in_100_nm_grains_W_per_m_K": 5.8, "conductivity_by_axis_within_one_100_nm_grain_W_per_m_K": {"a": 7.1, "b": 6.1, "c": 4.7}, "frequency_below_which_heat_is_carried_in_100_nm_grains_cm-1": {"50%": 99, "90%": 328}, "percent_of_heat_by_the_lowest_three_branches_in_100_nm_grains": 60, "lattice_thermal_diffusivity_mm2_per_s": 3.3, "isochoric_heat_capacity_MJ_per_m3_K": 2.51, "heat_carriers": {"median_free_path_nm": 23, "median_speed_km_per_s": 3.0, "median_lifetime_ps": 7.3, "percent_of_heat_capacity_that_carries_half_the_heat": 1.8}, "frequency_below_which_heat_is_carried_cm-1": {"50%": 74, "90%": 282}, "percent_of_heat_by_frequency_cm-1": {"0 to 50": 32, "50 to 100": 32, "100 to 150": 12, "150 to 200": 7, "200 to 250": 5, "250 to 300": 3, "300 to 350": 3, "350 to 400": 1, "over 400": 5}, "percent_of_heat_by_branch": {"1": 25, "2": 24, "3": 22, "4": 4, "5": 3, "6": 3, "7 to 27": 19}, "modes_that_carry_the_most_heat": [{"branch": 1, "at": "q = (0, 1/11, 1/11)", "equivalent_wavevectors": 2, "frequency_cm-1": 19, "speed_km_per_s": 2.8, "lifetime_ps": 210, "percent_of_heat": 2.1}, {"branch": 3, "at": "q = (0, 1/11, 1/11)", "equivalent_wavevectors": 2, "frequency_cm-1": 40, "speed_km_per_s": 5.9, "lifetime_ps": 38, "percent_of_heat": 1.7}, {"branch": 2, "at": "q = (1/13, 0, 0)", "equivalent_wavevectors": 2, "frequency_cm-1": 23, "speed_km_per_s": 3.3, "lifetime_ps": 110, "percent_of_heat": 1.7}, {"branch": 3, "at": "q = (1/13, 0, 0)", "equivalent_wavevectors": 2, "frequency_cm-1": 44, "speed_km_per_s": 5.9, "lifetime_ps": 29, "percent_of_heat": 1.5}, {"branch": 1, "at": "q = (1/13, 0, 0)", "equivalent_wavevectors": 2, "frequency_cm-1": 18, "speed_km_per_s": 3.1, "lifetime_ps": 110, "percent_of_heat": 1.4}, {"branch": 2, "at": "q = (0, 1/11, 1/11)", "equivalent_wavevectors": 2, "frequency_cm-1": 26, "speed_km_per_s": 4.0, "lifetime_ps": 64, "percent_of_heat": 1.3}, {"branch": 1, "at": "q = (0, 0, 1/9)", "equivalent_wavevectors": 2, "frequency_cm-1": 16, "speed_km_per_s": 2.7, "lifetime_ps": 150, "percent_of_heat": 1.3}, {"branch": 3, "at": "q = (1/13, 1/11, 1/11)", "equivalent_wavevectors": 2, "frequency_cm-1": 48, "speed_km_per_s": 5.9, "lifetime_ps": 28, "percent_of_heat": 1.3}], "heat_capacity_weighted_anharmonic_linewidth_percent_of_frequency": 1.9, "cubic_forces_at_classical_thermal_displacements_percent_of_harmonic": 15, "four_phonon_percent_of_heat_carrying_phonons_scattering": 7, "tunnelling_percent_of_conductivity": 4}, "structure": {"cell": {"a": 3.849, "b": 5.148, "c": 6.534, "alpha": 66.04, "beta": 85.95, "gamma": 71.2}, "sites": [["Cu", "1a", 0, 0, 0], ["Nb", "2i", 0.1712, 0.636, 0.6416], ["O", "2i", 0.0152, 0.9746, 0.7085], ["O", "2i", 0.2442, 0.3052, 0.8974], ["O", "2i", 0.3134, 0.3937, 0.4263]], "relaxed_in": "r²SCAN", "starting_structure": "a calculated one from the Open Quantum Materials Database"}, "ground_state": {"method": "r²SCAN", "program": "dft", "energy_above_hull_meV_per_atom": 31, "magnetic_order": "antiferromagnetic"}, "notes_on_the_results": {"notes": ["The direction of the lowest principal value lies 28° from the normal to a and b.", "The conductivity would be 8% higher without four-phonon scattering, and unchanged in the relaxation-time approximation.", "Our own correction for the longest sound waves, which phono3py's mesh samples poorly, gives 11% of the conductivity.", "The grains' walls are taken to scatter every phonon. The conductivity in grains includes 0.36 W/(m K) of tunnelling, which was calculated again with the walls' scattering added to the modes' widths. The values by axis within one grain include tunnelling.", "Tunnelling isn't calculated again for the mean values without four-phonon scattering and with one isotope of each element, but is held at 0.35 W/(m K).", "By the fitted force constants, the lowest optical mode at Γ is 123 cm⁻¹, moving the atoms mostly along a, with 73% of its kinetic energy on Cu and 23% on Nb; and the lowest mode of the waves that double the cell, at q = (1/2, 0, 1/2), is 29 cm⁻¹, moving the atoms mostly along a, with 61% of its kinetic energy on Cu and 34% on O (20% on O2). Under 40 cm⁻¹ the fit can be off by tens of cm⁻¹, and can hide a weak instability. A mode can be low because its atoms are heavy, so these shares needn't show which atom is held most loosely.", "A separate calculation of its harmonic spectrum, by frozen waves, found no imaginary mode at its own wavevectors.", "The remaining notes are on the crystal's structure and ground state.", "Another structure of this formula, a measured one (COD 1006090) in space group P2_1/c, lies 29 meV per atom below the crystal.", "A non-collinear magnetic order, of which none was calculated, is likely to be lower.", "Without a U, the gap in r²SCAN of a compound with moments on an open d shell can be several times too narrow."]}, "run_times": {"this_property": ["Drawing of randomly displaced supercells: 2 s on 4 vCPUs (Intel Xeon).", "r²SCAN single point, 82 runs (spin-polarised): from 17 s (54 atoms, 12 k-points) to 1.7 min (90 atoms, 20 k-points) on 16 vCPUs, summing to 52 min.", "PBEsol+U single point, 4 runs (18 atoms, spin-polarised): from 8 s (30 k-points, light settings) to 11 s (40 k-points) on 4 vCPUs (AMD EPYC), summing to 39 s.", "PBEsol+U single point (18 atoms, 196 k-points, spin-polarised): 20 s on 16 vCPUs (AMD EPYC).", "PBEsol+U search for the lowest filling of the orbitals, 2 runs (18 atoms, 12 k-points, spin-polarised, light settings): 5 to 13 s each on 4 vCPUs (AMD EPYC).", "PBEsol+U relaxation (18 atoms, 40 k-points, spin-polarised, 7 steps): 13 s on 16 vCPUs (AMD EPYC).", "PBEsol+U single point with band energies, 3 runs (18 atoms, 196 k-points, spin-polarised): from 18 s (bands at 30 k-points) to 27 s (bands at 164 k-points) on 16 vCPUs (AMD EPYC), summing to 66 s.", "PBEsol+U DFPT permittivity and Born charges with their ground state (18 atoms, 80 k-points, further k-points of its own for the field's response, spin-polarised): 71 s on 16 vCPUs (AMD EPYC).", "phono3py and FourPhonon, phonon Boltzmann transport with three-phonon scattering and randomly sampled four-phonon processes, after a fit of force constants to given forces (9 atoms, 1,287 three-phonon q-points): 11 min on 16 vCPUs (Intel Xeon).", "Together these used 17 vCPU-hours."]}}